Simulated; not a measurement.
{"formula": "CaNi2Ga2", "space_group": "I4/mmm", "property": "optical response and colour of a metal", "method": {"name": "r²SCAN", "program": "dft", "known_error": "In our tests on 21 metals, its reflectance near 633 nm missed the measured one by 4 percentage points in the median, but by 19 to 28 in copper, TiN and AuAl₂, and in an earlier test by 38 in VN."}, "notes": ["The spectrum is that of independent particles, without local fields or spin–orbit coupling. The free electrons' damping isn't calculated, but taken as 0.1 eV. The transitions between bands are smeared by 0.1 eV, and their lifetimes, which would smooth peaks and dips, are left out.", "A reflectance is a flat surface's at normal incidence, and the colour is that of its mirror reflection in daylight. They and ε are means over polarisations. The film is free-standing and has that mean ε, and the sunlight is AM1.5G. The sphere is far smaller than the wavelength, and a value for a range is a mean over photon energy.", "These are the figures of the magnetic order that is given, and can change much with that order. The plasma energy and colour can be far off if the moments are false.", "The lowest plasmon is taken as the first energy at which ε₁ rises through zero with an ε₂ under 2, or under 5 if that zero is sharp. The strongest peak of energy loss can lie far higher. Over 8 eV ε₁ often grazes zero, so the plasmon can be many eV wide, and another zero could have counted. Its energy hasn't been tested against measurement."], "caution": "The crystal's structure or ground state is in some doubt; see the notes after the results.", "structure": {"cell": {"a": 3.997, "c": 10.356}, "sites": [["Ca", "2a", 0, 0, 0], ["Ni", "4d", 0, 0.5, 0.25], ["Ga", "4e", 0, 0, 0.3709]], "relaxed_in": "r²SCAN", "starting_structure": "a calculated one from the Alexandria database"}, "values": {"unscreened_plasma_energy_of_free_electrons_eV": 4.84, "least_unscreened_plasma_energy_over_polarisations_eV": 4.78, "polarisation_of_plasmon_and_onset": "none, as they are those of the mean ε", "lowest_plasmon_eV": 13.9, "interband_onset_eV": null, "reflectance_percent": {"450 nm": 50, "550 nm": 53, "633 nm": 60, "650 nm": 61}, "permittivity_at_633_nm": {"ε1": -7.5, "ε2": 13}, "interband_ε2": {"0.5 eV": 72, "0.75 eV": 38, "1 eV": 25, "1.25 eV": 22, "1.5 eV": 18, "2 eV": 12, "3 eV": 8.9, "5 eV": 4.8}, "plasmonic_quality_−ε1/ε2_at_633_nm": 0.59, "colour_CIELAB": {"L*": 79, "a*": 4, "b*": 4, "C*": 5}, "sunlight_absorbed_by_an_opaque_piece_percent": 35, "daylight_through_a_10_nm_film_percent": 36, "width_of_hyperbolic_range_eV": 0.0, "absorption_of_a_small_sphere_in_water_um2_per_um3": {"400 to 700 nm": 24, "700 to 1350 nm": 5.8}, "mean_interband_ε2_from_800_to_2500_nm": 31}, "ground_state": {"method": "r²SCAN", "program": "dft", "energy_above_hull_meV_per_atom": 52, "magnetic_order": "antiferromagnetic", "kind_of_order_is_decided_in_this_method": false}, "notes_on_the_results": {"notes": ["The free electrons' plasma energy is 4.84 eV (4.8 across c and 4.9 along c). The mean ε₁ first rises through zero at 4.86 eV, but with an ε₂ of 4.4 that is too damped to count as a plasmon. With such a loss a zero counts only if its width is under a fifth of its energy, and this one's width is 2.22 eV. The lowest zero that is sharp, or has little loss, is the plasmon at 13.90 eV.", "Up to 8 eV, the mean ε₂ of the transitions between bands has a local peak of 5.3 at 5.7 eV. It is already over 1 at 0.3 eV, the lowest energy that is looked at, so no onset is given. A clear window, in which it stays under 1 just above the plasmon, is looked for only where the plasmon lies under 5 eV.", "At 633 nm, by axis, ε is −9.3 + 14i across c and −3.9 + 9.5i along c. Depending on the polarisation, it reflects 64% across c and 52% along c, a contrast of 12 points.", "Between 0.5 and 5 eV, a small sphere of it in water absorbs with its most prominent peak at 4.56 eV, where its cross-section for each volume is 90 μm² per μm³ and ε is −1.4 + 4.2i for the polarisation that absorbs most. The sphere's plasmon needs ε₁ near −3.5 and a small ε₂.", "From 2.30 eV to 3.23 eV, ε₁ is negative for one polarisation and positive for another, and that is the widest of several such stretches. But to count as hyperbolic it has to be larger in size than ε₂ in both, and no such range is 0.05 eV wide. Within that stretch it comes nearest at 2.72 eV, where ε is −5.3 + 8.9i across c and 3.0 + 10i along c.", "The remaining notes are on the crystal's structure and ground state.", "The magnetic order is undecided, since the lowest states are too close to rank with confidence. DFT often gives a metal weak moments that the real one lacks, so this one's may not be real."]}, "run_times": {"this_property": ["r²SCAN single point with independent-particle optics (10 atoms, 576 k-points, 156 bands, k·p interpolation between the k-points, spin-polarised): 1.7 min on 16 vCPUs (Intel Xeon)."]}}